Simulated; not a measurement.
{"material": "amorphous As₃₁Ge₇Se₆₂", "family": "selector and phase-change alloys", "design": {"base": "Se", "second": "Ge", "second_percent": 7, "third": "As", "third_percent": 31, "fourth": null, "fourth_percent": 0}, "nominal_atomic_percent": {"As": 31.0, "Ge": 7.0, "Se": 62.0}, "method": "One cell of this glass, which learned potentials quenched from the melt and DFT then relaxed. One cell's values scatter about the glass's. The melts were cooled under a load, which was chosen to bring six trial glasses near their measured densities. So fast a quench leaves more disorder than a real glass has, and the composition may really crystallise or unmix. VASP then calculated the cells in r²SCAN+rVV10 at one k-point, without spin. A cell counts as relaxed if no force is over 0.15 eV/Å. A learned potential proposes how the ions follow a strain or a field, and directions in which it slides are pinned. That can leave one cell's modulus a fifth too high. The moduli are Voigt's averages, an upper bound. Neighbours are counted within 0.4 Å of the sum of their covalent radii but not across four-membered rings, and their means are over the atoms. The mean bond length averages each kind of bond's median. The formation energy is from the elements' crystals and molecules, whose runs had their own cutoff and k-meshes, with no correction. The electrons' responses are plain r²SCAN's. The spectrum is of independent electrons on a finer mesh, with the empty bands raised by HSE06's shift. Tauc's line is fitted where α is 100,000 to 400,000 per cm. The index is at 1550 nm, from that spectrum alone. The index leaves out the defects' absorption, below the Tauc gap or under 0.25 eV in r²SCAN. A nearly gapless cell's index can be a fifth from the others'.", "check_against_measurements": {"summary": "Against measurements on chalcogenide films and glasses, this method's mean error, and its root-mean-square error in a change, were: density 3% low and 4% (32 cases, and 1 with no value); Young's modulus 14% low and 20% (32 cases); index 7% high and 11% (18 cases); dielectric constant κ 4% high and 24% (8 cases, and 2 with no value); Tauc gap 22% low and 29% (27 cases). Over amorphous materials of all sorts, they were 1% high and 2% for 50 bond lengths, and 1% high and 13% for 53 coordination numbers. Between like materials the Tauc gap did no better than predicting no change. There were too few cases to judge dielectric constant κ. No formation energy or thermal conductivity was compared.", "properties": {"density": {"bar": "met", "least_change_taken_as_resolved": "10%"}, "Young's modulus": {"bar": "missed, with an error in a change of 20%, against a bar of 13% and 44% for predicting no change", "least_change_taken_as_resolved": "22%"}, "refractive index": {"bar": "missed, with an error in a change of 11%, against a bar of 3.5% and 22% for predicting no change", "least_change_taken_as_resolved": "13%"}, "mean bond length": {"bar": "missed, with an error in a change of 2.7% among films, against a bar of 2% and 22% for predicting no change", "least_change_taken_as_resolved": "4%"}, "mean coordination number": {"bar": "missed, with an error in a change of 13% (15% among films), against a bar of 10% and 69% for predicting no change", "least_change_taken_as_resolved": "17%"}}, "failed": {"Tauc gap, between like materials": "an error in a change of 29%, against a bar of 9% and 24% for predicting no change"}}, "atoms_in_the_cell": {"As": 32, "Ge": 7, "Se": 64}, "density_g_per_cm3": 4.42, "youngs_modulus_gpa": 14.277, "mean_coordination": 2.447, "mean_bond_length_angstrom": 2.414, "formation_energy_ev_per_atom": -0.077, "static_dielectric_constant": 9.7, "refractive_index": 2.748, "tauc_gap_ev": 1.671, "bulk_modulus_gpa": 13.425, "shear_modulus_gpa": 5.397, "electronic_dielectric_constant": 7.305, "hse06_gap_between_levels_at_gamma_ev": 1.764, "failures": [], "structure_from_the_learned_potential": {"cubic_cell_side_angstrom": 14.37, "positions_angstrom": {"As": [[2.916, 0.849, 9.823], [0.426, 1.188, 5.416], [2.781, 5.822, 9.526], [8.617, 9.648, 13.597], [11.186, 7.441, 9.337], [4.472, 5.857, 4.385], [7.024, 8.482, 5.629], [8.151, 3.85, 14.039], [11.55, 0.193, 4.503], [5.015, 11.363, 1.503], [6.373, 8.017, 2.088], [2.493, 3.88, 6.142], [2.236, 12.652, 7.02], [10.043, 3.522, 8.685], [8.902, 11.999, 5.366], [1.588, 12.284, 3.08], [13.057, 9.859, 2.178], [4.805, 7.954, 10.721], [9.764, 1.587, 3.36], [0.48, 11.184, 13.652], [1.89, 7.804, 13.401], [1.058, 9.043, 6.364], [6.511, 10.128, 7.497], [9.015, 6.36, 11.899], [14.008, 4.771, 12.692], [11.648, 3.187, 1.07], [13.338, 7.07, 4.016], [4.591, 1.192, 6.739], [8.569, 5.568, 6.378], [0.401, 4.418, 2.719], [3.827, 0.681, 1.743], [2.195, 2.053, 13.346]], "Ge": [[7.06, 12.711, 12.935], [5.668, 3.524, 2.181], [6.579, 0.226, 3.816], [8.902, 10.921, 10.366], [9.358, 0.521, 10.782], [13.317, 1.657, 11.098], [0.601, 12.872, 10.442]], "Se": [[4.883, 12.827, 13.906], [6.872, 1.31, 5.883], [4.37, 13.707, 3.691], [1.16, 8.166, 4.112], [10.46, 7.034, 6.03], [2.815, 10.678, 5.785], [10.737, 10.57, 2.348], [8.278, 13.032, 3.251], [5.58, 9.371, 0.249], [9.681, 3.449, 6.288], [1.698, 4.322, 13.949], [13.2, 8.795, 9.619], [6.537, 9.837, 3.706], [13.48, 6.218, 1.726], [9.773, 8.753, 1.188], [12.011, 6.078, 7.494], [5.094, 0.246, 8.928], [3.404, 2.663, 11.333], [5.84, 4.494, 0.039], [1.543, 14.316, 1.73], [6.677, 11.269, 11.084], [6.63, 4.875, 3.88], [8.701, 9.613, 8.375], [11.275, 5.874, 11.166], [5.236, 5.888, 9.554], [10.31, 9.651, 11.832], [2.078, 9.913, 12.293], [8.827, 11.947, 14.277], [6.855, 12.328, 6.602], [7.911, 4.196, 11.668], [1.19, 2.285, 7.422], [10.588, 1.018, 1.159], [4.969, 7.369, 6.167], [11.053, 1.761, 11.953], [13.65, 2.382, 2.15], [2.71, 10.649, 1.656], [14.3, 1.133, 13.173], [12.407, 10.444, 8.161], [10.182, 13.787, 6.347], [0.086, 13.244, 6.082], [2.753, 8.229, 9.489], [13.379, 11.931, 11.875], [14.175, 3.782, 10.467], [1.951, 5.91, 7.255], [13.308, 9.409, 14.178], [6.9, 1.526, 1.835], [0.28, 6.892, 11.78], [7.513, 0.59, 12.319], [13.21, 9.936, 5.976], [4.587, 3.535, 7.31], [12.542, 1.817, 5.95], [3.47, 2.871, 2.789], [9.439, 5.91, 14.25], [10.439, 3.896, 3.031], [13.683, 0.158, 9.281], [3.935, 6.777, 12.655], [13.64, 12.166, 2.305], [1.487, 11.309, 8.858], [13.778, 4.873, 4.904], [2.623, 13.534, 11.531], [8.493, 1.697, 8.924], [4.126, 7.218, 2.452], [8.504, 5.419, 8.789], [10.254, 12.852, 9.961]]}}, "structure_relaxed_by_dft": {"cubic_cell_side_angstrom": 14.407, "positions_angstrom": {"As": [[2.989, 0.705, 9.747], [0.481, 1.233, 5.549], [3.05, 5.886, 9.369], [8.666, 9.72, 13.741], [11.206, 7.422, 9.33], [4.544, 5.829, 4.36], [7.102, 8.519, 5.56], [8.157, 3.92, 14.035], [11.632, 0.212, 4.454], [5.005, 11.43, 1.486], [6.353, 8.113, 2.123], [2.533, 3.852, 6.159], [2.281, 12.649, 7.092], [10.183, 3.51, 8.681], [8.992, 11.968, 5.38], [1.633, 12.456, 3.094], [13.114, 10.016, 2.312], [4.469, 8.354, 10.778], [9.737, 1.586, 3.479], [0.474, 11.255, 13.731], [1.87, 7.745, 13.541], [0.966, 9.107, 6.316], [6.538, 10.102, 7.487], [8.949, 6.396, 11.803], [14.031, 4.679, 12.844], [11.512, 3.162, 1.093], [13.373, 7.056, 3.96], [4.724, 1.219, 6.823], [8.622, 5.534, 6.356], [0.348, 4.302, 2.737], [3.899, 0.681, 1.849], [2.255, 1.991, 13.26]], "Ge": [[7.098, 12.746, 12.977], [5.723, 3.494, 2.177], [6.635, 0.201, 3.862], [8.885, 10.831, 10.438], [9.444, 0.411, 10.823], [13.328, 1.632, 11.155], [0.577, 12.913, 10.478]], "Se": [[4.914, 12.914, 13.92], [6.987, 1.305, 5.926], [4.422, 13.692, 3.805], [1.159, 8.196, 4.086], [10.506, 7.057, 6.061], [2.788, 10.724, 5.762], [10.783, 10.75, 2.39], [8.368, 13.062, 3.291], [5.56, 9.431, 0.252], [9.837, 3.472, 6.269], [1.793, 4.26, 13.944], [13.18, 8.821, 9.618], [6.418, 9.953, 3.747], [13.571, 6.147, 1.693], [9.848, 8.885, 1.321], [12.06, 6.066, 7.493], [5.286, 0.34, 9.021], [3.165, 2.681, 11.138], [5.815, 4.402, 14.402], [1.586, 0.034, 1.713], [6.684, 11.2, 11.214], [6.718, 4.883, 3.829], [8.679, 9.515, 8.446], [11.239, 5.873, 11.182], [5.446, 6.542, 9.521], [10.316, 9.611, 11.935], [1.999, 9.852, 12.404], [8.899, 12.054, 14.318], [6.926, 12.309, 6.631], [7.871, 4.205, 11.651], [1.129, 2.443, 7.525], [10.466, 0.981, 1.232], [5.087, 7.351, 6.131], [11.109, 1.538, 12.117], [13.532, 2.332, 2.134], [2.692, 10.765, 1.652], [14.369, 1.115, 13.193], [12.381, 10.464, 8.163], [10.388, 13.686, 6.343], [0.145, 13.323, 6.165], [2.455, 8.216, 9.431], [13.412, 11.92, 11.901], [14.1, 3.807, 10.568], [2.155, 5.997, 7.13], [13.412, 9.464, 14.371], [6.915, 1.462, 1.836], [0.09, 6.91, 12.074], [7.519, 0.553, 12.252], [13.142, 9.974, 5.951], [4.631, 3.576, 7.36], [12.594, 1.819, 5.945], [3.528, 2.886, 2.838], [9.327, 6.056, 14.2], [10.361, 3.926, 3.055], [13.732, 0.175, 9.301], [3.822, 6.77, 12.485], [13.715, 12.316, 2.324], [1.43, 11.312, 8.899], [13.791, 4.897, 4.927], [2.644, 13.528, 11.544], [8.789, 1.561, 8.867], [4.144, 7.204, 2.433], [8.503, 5.281, 8.765], [10.115, 12.766, 9.793]]}}, "run_times": ["melt and quench on a learned NEP in LAMMPS, and an anneal on PET-MAD-S 1.6, 6 runs (97 to 103 atoms): 962 to 1,204 s each on 4 vCPUs (AMD EPYC).", "r²SCAN+rVV10 relaxation in VASP, 6 runs (97 to 103 atoms): 338 to 2,059 s each on 16 vCPUs (AMD EPYC, Intel Xeon).", "r²SCAN response to a field in VASP, 3 runs (97 to 103 atoms): 1,924 to 2,221 s each on 16 vCPUs (AMD EPYC).", "r²SCAN+rVV10 force constants in VASP, 3 runs (97 to 103 atoms): 623 to 810 s each on 16 vCPUs (AMD EPYC).", "r²SCAN+rVV10 elastic constants in VASP, 6 runs (97 to 103 atoms): 847 to 1,156 s each on 16 vCPUs (AMD EPYC, Intel Xeon).", "HSE06 levels in VASP, 4 runs (97 to 103 atoms): 161 to 304 s each on 16 vCPUs (AMD EPYC, Intel Xeon).", "r²SCAN optical spectrum in VASP, 4 runs (97 to 103 atoms): 365 to 604 s each on 16 vCPUs (AMD EPYC, Intel Xeon).", "r²SCAN response to a field in VASP, with no result: 161 s on 16 vCPUs (AMD EPYC)."]}